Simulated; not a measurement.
{"film": "amorphous In–Ga–Mg oxide (In:Ga:Mg = 1:1:1)", "defect": "one added H", "series": "Added H atoms in amorphous In–Ga–Mg oxide (In:Ga:Mg = 1:1:1), from site to site", "method": "Plane-wave PAW DFT in our DFT code, at the one k-point (¼, ¼, ¼) and at the film's own fixed lattice. r²SCAN found the structures, with the middle of a smooth cutoff at 330 eV in the searches and then at 540 eV. HSE06, DD-PBE0 and HISS are single points at those structures, at 510 eV. DD-PBE0 has 1/ε∞ = 0.3 of exact exchange, by the film's calculated ε∞, and HISS is a double range-separated hybrid. An even number of electrons was relaxed without spin, and then tested for a lower magnetic state in r²SCAN, but in the hybrids only at saddles with a narrow gap. \"HSE06, relaxed\" is no single point, but has each structure converged again in HSE06. At each charge DFT relaxed starting structures about the site, and for a full shell that stayed there a learned potential proposed more. The lowest form at the site was taken, which needn't be the lowest in the cell. Where hops were searched, it then settled, step by step, into any lower minimum that it reaches with its electrons kept, either over less than 0.2 eV or, if that minimum is no hop away, by a way no higher than its lowest hop. Values are for the settled form unless they say otherwise. H was searched throughout one sphere, of radius 3.5 Å about an O, so its forms lie at different places. At +1 it's a hydroxyl. At −1 it was searched as H⁻ on metal, and separately as a hydroxyl beside two electrons that metals trap within 4.2 Å of the H, and a level takes the lower of those in each method unless it says otherwise. That second search mostly began by drawing two metals together as the O between them made way, or by making room for a lone pair on any Sn, Sb or Ge. It had no learned potential, hops or settling, so how fast its form arises is unknown, and charge 0 wasn't started from it. A formation energy has the Fermi level at the conduction edge, counts O from ½O₂ and H from ½H₂ at rest, and has Kumagai and Oba's correction for a charge's images. A level (q/q′) is the Fermi level at which those charges tie. Levels are counted from the same method's conduction edge in the perfect cell, with its atoms at rest, so a negative one is in the gap and a positive one in the band. That edge is at Γ, from a 2×2×2 mesh. Electrons that spread over more than a quarter of the atoms are the band's, and give no value. Atoms' shares and charges, lengths and harmonic wavenumbers are r²SCAN's. A free energy adds the ideal gas and three modes for each atom that comes or goes, and no other change in the film's vibrations or edges. To see whether the glass itself had relaxed, each full shell's form was undone, with any missing O put back in the best of up to 25 holes. A form one hop away wasn't, and may include such a gain. It's the end of one of the lowest few hops, and others may end lower. A metal counts as bonded to O and to H within 2.65 and 2.45 Å for In, 2.35 and 2.2 Å for Ga and 2.65 and 2.45 Å for Mg. A bond to O is broken or made if it passes that by 0.15 Å on both sides. Coordinates are in Å from the O, the vacant site, the H or the middle of two H.", "film's_making": "The film is modelled by 6 cubic and periodic cells of 154 atoms, with no surface and no hydrogen of their own. They're fully oxidised (In at +3, Ga at +3, Mg at +2), so no cation dopes them, and they have no carriers. A learned potential cooled each from a melt, at 30 K/ps from 1,900 to 700 K, at no pressure. Its cations began mixed at random, and cells so small can't show whether they would separate. r²SCAN relaxed the cells to zero pressure, though a cube keeps a shear stress, mostly of 1 to 2 GPa, and aged them: it put a vacancy (neutral, and +2) or a proton at each O, or a hydride beside each metal atom, relaxed, undid that and relaxed again, and kept forms that were over 0.04 eV lower with no O–O or metal–metal bond. A wider search can still find lower ones. A sputtered or ALD film isn't made so, and its structure may differ.", "known_errors": "A random sample of defects was repeated, across some tens of amorphous oxides of In or Sn with various other cations. At the same structures, 34 r²SCAN levels differed in VASP by 0.03 eV, and 70 formation energies by 0.05 (root mean squares; 2 and 4% of the gap). From each method's conduction edge, 136 levels lay on average 0.53 eV higher in r²SCAN than in the RPA with G₀W₀'s edge, and 0.38 higher in HSE06 (20 and 14% of G₀W₀'s gap). DD-PBE0's and HISS's differed from the RPA's by 2 and 4% of it (root mean squares), though their gaps are 19 and 23% wider. None of those was a one-electron level, or that of a hydroxyl's own search. At 16 sites in ten oxides with other cations than In, Ga and Zn, about 50% more starts were added to r²SCAN's search for a hydroxyl at −1. Fourteen kept their energy within 0.05 eV. One came out 0.09 eV higher, and one 0.74 lower, which lowers its level by about a third of r²SCAN's gap. The following tests are of the same methods in amorphous In–Ga–Zn oxides. At 34 sites r²SCAN's search was repeated with twice the effort and another seed. Of their 60 forms, 49 kept their energy within 0.05 eV. Seven came out lower, by up to 0.4 eV (about 30% of r²SCAN's gap), and four higher, by up to 0.75. Forms in five compositions were relaxed again in cells eight times as large, in r²SCAN at the lower cutoff and with no new search. Some bare vacancies then gave their electrons to the band, and fell by 0.4 to 1.5 eV (30% of r²SCAN's gap or more), so the small cell can hold forms that a film wouldn't. They were all three neutral ones whose filled level lay within 0.3 eV of the conduction edge, three of 13 from there to 0.7, and seven of nine at +1 within 0.6, but none of 13 deeper forms. With electrons kept at the defect, 39 levels moved by 0.05 eV (root mean square; 4% of that gap), and 81 formation energies by 0.06, but 20 others, in which more than five atoms move over 0.5 Å, by 0.18 (15%). Those tests were made before the hydroxyl was searched at −1. With about twice the starts its energy stayed within 0.05 eV at 17 of 24 sites, fell at six, by up to 0.3 eV (about 25% of r²SCAN's gap), and rose at one, by 0.4. A site then also starts from the whole cell's other minima, which lowered about one in eight, by a median of 0.3 eV and up to 1.2. Others may be missed by as much. In cells eight times as large, 20 forms with two electrons trapped beside one H were relaxed again too. Five of the nine whose filled level lay over r²SCAN's conduction edge or within 0.3 eV of it gave them to the band, but none of 11 deeper ones. With their electrons kept, their levels moved by 0.05 eV (root mean square; 3% of r²SCAN's gap). With the hydroxyl, 13 r²SCAN levels differed in VASP by 0.02 eV (2% of the gap), and 11 lay on average 0.57 eV over the RPA's, HSE06's 0.36 over, DD-PBE0's 0.04 under and HISS's 0.06 over (19, 12, 1 and 2% of G₀W₀'s gap). The correction for images puts its whole charge at the H, which by a model of two point charges lowers its level by about 0.02 eV.", "lab_check": "Nothing that this method gives for defects in this film has been checked against measurements. Against six measured amorphous oxides with Sn or Mg, HSE06's gaps were on average 31% too narrow, and HISS's and DD-PBE0's 12 and 15% off (root mean squares). What follows is of the same method in oxides of In, Ga and Zn alone. We found no measured thermodynamic level or formation energy of this defect in an amorphous film, so those and their trends with composition are unchecked. r²SCAN and HSE06 make H a shallow donor in crystalline ZnO, In₂O₃ and β-Ga₂O₃, as H or muonium is observed to be, while DD-PBE0 and HISS put its (+1/−1) level 0.3 eV under β-Ga₂O₃'s conduction edge. In dense amorphous InGaZnO₄ each method makes the lowest H⁺ stabler than the lowest H⁻ up to the conduction edge, in all eight cells, and in HSE06 no neutral atom was stable at any of 58 sites, as measured carriers and muons imply. A hydroxyl beside two trapped electrons, which was searched after that check, is stabler than the cell's lowest H⁺ at the edge in one of them in DD-PBE0 and HISS, and in none in r²SCAN or HSE06. With no bar set, H⁻'s filled level there (at the 50 or so sites where it stood out from the valence band) was on average 27% shallower in HSE06 than a measured state that grows with H but may be OH's, and 3 to 6% deeper in HISS and DD-PBE0. Five of hydrogen's harmonic wavenumbers in crystalline ZnO and In₂O₃ were 5.3% from measured ones in r²SCAN (root mean square, with the stretches' anharmonicity taken out), which just misses our bar of 5%. HSE06's gap of amorphous InGaZnO₄ is 21% under measured ones, and DD-PBE0's and HISS's are 8 to 9% over.", "cell": {"atoms": "In22 Ga22 Mg22 O88", "side_Å": 12.46, "film's_density_g/cm³": 5.2}, "site": "cell 4, site 106, an O that was chosen at random, apart from its cell's others", "cell's_gap_eV": {"r²SCAN": 1.87, "HSE06": 2.9, "DD-PBE0": 4.09, "HISS": 3.84, "HSE06, relaxed": 2.98}, "calculated_static_permittivity_in_the_correction": 12.0, "charges": [{"charge": "+1", "starting_structures": "59, of which 13 went to another place or bonding", "hydrogen_is": "a hydroxyl", "hydrogen": [{"nearest_O_Å": 0.99, "next_O_Å": 1.73, "between_those_O_Å": 2.6, "nearest_O's_metals": "Ga at 1.87 Å (4 O), Mg at 2.05 Å (6 O), In at 2.39 Å (6 O)", "Bader_charge_e": 0.59}], "from_the_chosen_site_Å": 3.61, "film's_change": {"furthest_move": "Mg by 0.72 Å", "move_over_0.5_Å": "1 Mg", "bonds_broken": "2 Mg–O", "bonds_made": "1 Mg–O"}, "atoms_within_3.5_Å_xyz": "H 0.00 0.00 0.00; O -0.70 0.04 0.70; O 1.50 -0.73 -0.45; In 0.36 -2.10 0.93; Ga -2.41 0.01 -0.05; Mg -0.52 2.00 1.27; Ga 2.40 0.59 0.38; Mg -0.55 -0.80 -2.38; O -0.87 -2.31 -0.93; O 1.45 1.88 1.39; O -2.11 0.39 -1.85; O -0.60 2.70 -0.73; O 0.89 0.69 -2.83; O 1.18 -1.53 2.78; In 1.09 2.60 -1.98; O -2.99 1.54 0.85", "H's_wavenumbers_cm⁻¹": [3207, 1116, 1000], "formation_energy_eV": {"r²SCAN": -0.08, "HSE06": 0.09, "DD-PBE0": 0.58, "HISS": 0.46, "HSE06, relaxed": 0.14}, "of_which_the_images'_correction_in_r²SCAN_eV": 0.14, "a_lower_form_one_hop_away": {"hop": "the proton moves to another O", "barrier_in_r²SCAN_eV": 0.84, "formation_energy_eV": {"r²SCAN": -0.14, "HSE06": 0.06, "DD-PBE0": 0.54, "HISS": 0.43, "HSE06, relaxed": 0.11}}, "to_add_for_a_free_energy_eV": {"for its H, against 0.05 bar of H₂": {"100 °C": 0.45, "250 °C": 0.57}}}, {"charge": "0", "searched_without": "any start from the hydroxyl beside trapped electrons, which with one electron may be a form too, and the lowest", "starting_structures": "2, of which 1 gave electrons to the conduction band", "hydrogen_is": "H on metal", "hydrogen": [{"nearest_O_Å": 2.136, "its_metals": "In at 2.24 Å (5 O)", "Bader_charge_e": -0.07}], "from_the_chosen_site_Å": 2.91, "film's_change": {"furthest_move": "O by 0.06 Å"}, "formation_energy_eV": {"r²SCAN": 2.19, "HSE06": 2.37, "DD-PBE0": 2.38, "HISS": 2.42, "HSE06, relaxed": 2.37}}, {"charge": "−1", "searched_as": "H⁻ on metal", "starting_structures": "45, of which 4 went to another place or bonding and 6 gave electrons to the conduction band", "hydrogen_is": "H on metal", "hydrogen": [{"nearest_O_Å": 2.427, "its_metals": "In at 1.86 Å (5 O), In at 2.29 Å (5 O)", "Bader_charge_e": -0.49}], "from_the_chosen_site_Å": 2.53, "film's_change": {"furthest_move": "In by 0.33 Å"}, "atoms_within_3.5_Å_xyz": "H 0.00 0.00 0.00; In -1.49 0.09 1.11; In 1.75 1.32 -0.64; O 2.36 -0.52 0.25; O -1.83 1.90 0.03; O 0.05 -0.47 2.61; O 0.36 1.44 -2.20; Ga 1.68 -0.94 1.91; O -1.99 -1.86 0.48; O 0.99 2.42 0.92; Mg 1.64 -2.20 -0.76; O -1.80 -0.54 -2.16; Ga -0.18 -0.19 -2.92; O 1.06 -1.52 -2.58; O 1.40 -2.70 1.33; Ga -0.69 3.03 1.34; Mg -2.64 1.27 -1.86; Ga -2.88 -1.60 -1.13", "H's_wavenumbers_cm⁻¹": [1395, 827, 691], "highest_filled_Kohn–Sham_level_with_over_8%_on_H,_where_near_or_over_the_valence_edge_eV": {"r²SCAN": -1.45, "HSE06": -2.24, "DD-PBE0": -3.35, "HISS": -2.97, "HSE06, relaxed": -2.28}, "formation_energy_eV": {"r²SCAN": 1.04, "HSE06": 0.92, "DD-PBE0": 0.41, "HISS": 0.57, "HSE06, relaxed": 0.86}, "of_which_the_images'_correction_in_r²SCAN_eV": 0.13, "to_add_for_a_free_energy_eV": {"for its H, against 0.05 bar of H₂": {"100 °C": 0.3, "250 °C": 0.42}}}, {"charge": "−1", "searched_as": "a hydroxyl beside two trapped electrons", "starting_structures": "75, of which 11 gave electrons to the conduction band, 23 went to another place or bonding and 2 trapped their charge elsewhere in the film", "hydrogen_is": "a hydroxyl", "hydrogen": [{"nearest_O_Å": 1.003, "next_O_Å": 1.68, "between_those_O_Å": 2.64, "nearest_O's_metals": "Mg at 1.97 Å (4 O), Mg at 2.05 Å (4 O), In at 2.12 Å (5 O)", "Bader_charge_e": 0.64}], "trapped_electrons": {"of_the_highest_filled_level": "Ga with 3 O has 18% (and gains 0.61 e), In with 4 O has 17% (and gains 0.55 e)", "closest_of_those_metals": "Ga–In at 2.54 Å, against 4.35 in the perfect film"}, "from_the_chosen_site_Å": 2.35, "film's_change": {"furthest_move": "Ga by 2.21 Å", "move_over_0.5_Å": "1 Ga, 2 O, 1 Mg and 1 In", "bonds_broken": "1 In–O, 2 Ga–O and 3 Mg–O", "bonds_made": "2 In–O, 1 Ga–O and 1 Mg–O"}, "atoms_within_3.5_Å_xyz": "H 0.00 0.00 0.00; O -0.62 0.77 0.16; O 1.27 -1.07 0.26; Mg 0.08 2.37 -0.74; In -0.73 0.88 2.27; Mg -2.65 0.66 -0.12; Ga 1.26 -2.27 -1.14; O 0.37 1.46 -2.43; O -0.44 -2.25 -1.82; O 0.42 -0.82 2.89; In 0.80 -2.54 1.70; Mg 3.05 -0.52 0.85; O -2.99 -1.15 -0.63; O -2.75 0.64 1.91; O -1.29 -2.81 1.46; Ga 1.92 0.65 -2.83", "H's_wavenumbers_cm⁻¹": [3003, 1104, 952], "trapped_electrons'_Kohn–Sham_level_eV": {"r²SCAN": -0.47, "HSE06": -1.04, "DD-PBE0": -2.06, "HISS": -1.55, "HSE06, relaxed": -1.2}, "formation_energy_eV": {"r²SCAN": 0.85, "HSE06": 0.62, "DD-PBE0": 0.15, "HISS": 0.37, "HSE06, relaxed": 0.58}, "of_which_the_images'_correction_in_r²SCAN_eV": 0.11, "to_add_for_a_free_energy_eV": {"for its H, against 0.05 bar of H₂": {"100 °C": 0.43}}, "relaxed_at_+1,_in_r²SCAN_at_the_lower_cutoff": {"over_the_form_given_at_+1_eV": 0.06, "film's_furthest_atom_from_its_first_place_Å": 2.05}}], "level_(+1/−1)_from_the_conduction_edge_eV": {"r²SCAN": 0.47, "HSE06": 0.26, "DD-PBE0": -0.22, "HISS": -0.04, "HSE06, relaxed": 0.22}, "that_level_with_each_form_at_−1_eV": {"searched as H⁻ on metal": {"r²SCAN": 0.56, "HSE06": 0.41, "DD-PBE0": -0.08, "HISS": 0.05, "HSE06, relaxed": 0.36}, "searched as a hydroxyl beside two trapped electrons": {"r²SCAN": 0.47, "HSE06": 0.26, "DD-PBE0": -0.22, "HISS": -0.04, "HSE06, relaxed": 0.22}}, "that_level_with_the_lower_forms_one_hop_away_eV": {"r²SCAN": 0.49, "HSE06": 0.28, "DD-PBE0": -0.2, "HISS": -0.03, "HSE06, relaxed": 0.23}, "stable_charge_at_the_conduction_edge,_before_any_hop": {"r²SCAN": "+1", "HSE06": "+1", "DD-PBE0": "−1", "HISS": "−1", "HSE06, relaxed": "+1"}, "those_methods_agree_on_it": false, "notes": ["At charge +1, it settled outside the places or the bonding that were searched, and the values are for where it went.", "In the second form at −1, a start whose charge was trapped further off, and so doesn't count as this defect's, lay 0.3 eV lower in the search.", "In the second form at −1, the film doesn't go back once the defect is undone, but in r²SCAN stays 1.06 eV over where it began."], "note_on_the_runs": "A run of rough relaxations has up to four, with the time of all and the steps of the longest.", "run_times": ["rough r²SCAN relaxations of a search, in our DFT code, 55 runs (154 to 155 atoms): 50 to 1,268 s each on 4 vCPUs (AMD EPYC, Intel Xeon).", "relaxations with a learned potential, and not DFT, 2 runs (155 atoms): 4 to 14 s each on one shared H100.", "r²SCAN relaxation and single point, in our DFT code, 6 runs (154 to 155 atoms): 131 to 645 s each on 8 vCPUs (AMD EPYC, Intel Xeon).", "single points in HSE06, DD-PBE0, HISS, with the search for lower states, in our DFT code, 5 runs (154 to 155 atoms): 39 to 96 s each on one H100.", "HSE06 relaxation and single point, in our DFT code, 5 runs (154 to 155 atoms): 21 to 37 s each on one H100.", "r²SCAN force constants by finite differences, in our DFT code, 3 runs (155 atoms): 201 to 1,031 s each on 8 vCPUs (Intel Xeon).", "the molecule H₂ in each method, in our DFT code (2 atoms): 104 s on 8 vCPUs (AMD EPYC).", "single points in r²SCAN, HSE06, DD-PBE0, HISS, with the search for lower states, in our DFT code (154 atoms): 97 s on one H100.", "single points in HSE06, with the search for lower states, in our DFT code (154 atoms): 34 s on one H100."]}